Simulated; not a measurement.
{"formula": "Cu2HgSnTe2S2", "space_group": "C2", "property": "Bader charges", "method": {"name": "r²SCAN+rVV10, with Bader's analysis of the density", "program": "our DFT code", "known_error": "In our tests on over 100 crystals, our DFT code's and VASP's mean charges of an element differed by 0.01 e in the median, and by about 0.3 e at most, in perchlorates, where our DFT code's match a calculation with all the electrons."}, "notes": ["A Bader charge is not an oxidation state: in a salt it's usually smaller, and in an alloy it also counts how the atoms share the space.", "Our own script averages the atoms' charges, and gives any maximum of the density on a bond between two like atoms of a non-metal or metalloid to those atoms.", "Electrons between the atoms, as in an electride, count as an atom's unless the density has a maximum there.", "The values leave out spin–orbit coupling.", "The remaining notes are on the crystal's structure and ground state.", "r²SCAN+rVV10 puts Cu's and Ag's filled d levels too high, so such a compound's gap is typically 0.6 to 1.1 eV too narrow, and can close."], "structure": {"cell": {"a": 12.928, "b": 5.87, "c": 5.886, "beta": 116}, "sites": [["Cu", "4c", 0.2498, 0, 0.3033], ["Hg", "2a", 0, 0.4863, 0], ["Sn", "2b", 0, 0.0386, 0.5], ["Te", "4c", 0.1473, 0.763, 0.8891], ["S", "4c", 0.1383, 0.251, 0.3928]], "relaxed_in": "r²SCAN+rVV10", "starting_structure": "a calculated one from the Open Quantum Materials Database"}, "values": {"mean_charges_e": {"Cu": 0.4, "Hg": 0.33, "Sn": 1.1, "Te": -0.32, "S": -0.8}, "mean_basin_volumes_Å3": {"Cu": 15.5, "Hg": 26.5, "Sn": 22.8, "Te": 35.1, "S": 25.2}}, "ground_state": {"method": "r²SCAN+rVV10", "program": "our DFT code", "energy_above_hull_meV_per_atom": 53, "magnetic_order": "none"}, "run_times": {"this_property": ["Our DFT code, r²SCAN+rVV10 single point with Bader charges (8 atoms, 432 k-points): 21 s on 16 vCPUs (AMD EPYC)."]}}